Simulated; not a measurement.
{"formula": "Ba2CuO2Br", "space_group": "R-3m", "property": "spin–orbit splittings at the band edges", "method": {"name": "r²SCAN with spin–orbit coupling", "program": "dft", "known_error": "In our tests on 11 semiconductors with no atom heavier than tellurium, r²SCAN's split-off energies were typically 5% under the measured ones (in Carrier and Wei, arXiv:cond-mat/0403409), while its gaps are usually too narrow, and its spin splittings have had only one test against measurement (Sakano et al., arXiv:1205.3005)."}, "notes": ["The bands, and so the gap, were made self-consistent with spin–orbit coupling, with no atom moved.", "The crystal has an inversion, which with time reversal keeps every level twofold, so no band's spins are split.", "Coordinates of k are in the reciprocal axes of the conventional cell.", "The remaining notes are on the crystal's structure and ground state.", "r²SCAN+rVV10 puts Cu's and Ag's filled d levels too high, so such a compound's gap is typically 0.8 to 1.5 eV too narrow, and can close."], "structure": {"cell": {"a": 4.287, "c": 29.032}, "sites": [["Ba", "6c", 0, 0, 0.2484], ["Cu", "3a", 0, 0, 0], ["O", "6c", 0, 0, 0.0615], ["Br", "3b", 0, 0, 0.5]], "relaxed_in": "r²SCAN+rVV10", "starting_structure": "a measured one from the Crystallography Open Database"}, "values": {"r²SCAN_gap_without_the_coupling_eV": 2.54, "r²SCAN_gap_with_the_coupling_eV": 2.53, "valence_top_at": "zone-boundary point k = (0.5, 0, 0.5)", "conduction_bottom_at": "zone-boundary point k = (0.5, 0, 0.5)", "valence_spin_splitting_meV": 0, "valence_spin_splitting_coefficient_α_eV_Å": 0, "conduction_spin_splitting_meV": 0, "conduction_spin_splitting_coefficient_α_eV_Å": 0}, "ground_state": {"method": "r²SCAN+rVV10", "program": "dft", "energy_above_hull_meV_per_atom": 0, "magnetic_order": "none"}, "notes_on_the_results": {"notes": ["Without the coupling, neither edge is a threefold level that lies clear of the other bands, so no split-off energy is given."]}, "run_times": {"this_property": ["r²SCAN single point, 2 runs (6 atoms): 7 s (64 k-points) and 11 s (338 k-points) on 4 vCPUs (AMD EPYC).", "r²SCAN single point with band energies, 2 runs (6 atoms, 64 k-points): 8 s (bands at 26 k-points) and 12 s (bands at 60 k-points) on 4 vCPUs (AMD EPYC).", "r²SCAN+SOC single point with band energies (6 atoms, 64 k-points, with a search for the band edges over many further k-points): 10 s on 16 vCPUs (AMD EPYC).", "Together these used 5.2 vCPU-minutes."]}}